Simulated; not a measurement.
{"formula": "Ti4Ni2O", "space_group": "Fd-3m", "property": "the elastic constants, and the bulk, shear and Young's moduli", "method": {"name": "small strains, starting from the crystal as relaxed in MS2", "program": "VASP 6.6.1", "run_in": "MS2", "as_run": ["VASP strained the relaxed crystal, in MS2."], "in_general": "The cell is strained slightly along each independent direction, its atoms are relaxed, and the elastic constants are read from the stresses, in the ground state's own method and magnetic order. The moduli are Hill's means for a dense polycrystal at 0 K. They say how a perfect crystal gives at first, and nothing of when it yields or breaks. Our DFT code, VASP or ABINIT gives the forces and stresses, and our own scripts fit the constants to them. Outside our DFT code they also relax the atoms, and they correct VASP's stress for its cutoff."}, "notes": ["VASP strained the relaxed crystal, in MS2."], "values": {"bulk_modulus_in_GPa": null, "shear_modulus_in_GPa": null, "Young's_modulus_in_GPa": null}, "structure": {"origin_choice": 2, "cell": {"a": 11.258}, "sites": [["Ti", "16c", 0, 0, 0], ["Ti", "48f", 0.4429, 0.125, 0.125], ["Ni", "32e", 0.2085, 0.2085, 0.2085], ["O", "16d", 0.5, 0.5, 0.5]], "relaxed_in": "MS2", "starting_structure": "a measured one from the Crystallography Open Database"}, "notes_on_the_results": {"notes": ["Stiffness: no result. A strained cell's calculation didn't finish."]}, "run_times": {"this_calculation": ["The learned potential PET-OMat, finite-difference Hessian to precondition DFT's relaxation (28 atoms): 12 s on 4 vCPUs (AMD EPYC).", "VASP, MS2 relaxation in a fixed cell for the elastic constants, unfinished (28 atoms, 8×8×8 k-mesh, spin-polarised): 5.0 h on 32 vCPUs (AMD EPYC).", "Together these used 160 vCPU-hours."]}}